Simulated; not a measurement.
{"property": "adsorption energy", "adsorbate": "pyridine", "adsorbate_name": "pyridine", "adsorbate_formula": "C5H5N", "surface": "dried amorphous SiO₂, with strained, exposed Si and 1.4 free OH per nm²", "series": ["Adsorption of aromatic rings on dried amorphous SiO₂, with strained, exposed Si and 1.4 free OH per nm², changing the ring", "Adsorption of pyridine on amorphous SiO₂, changing how the surface is ended"], "definition": "The energy of the slab with one adsorbate, less those of the relaxed clean slab and the free adsorbate, so that a negative one means binding. It has no zero-point, thermal or spin–orbit term.", "method": "Plane-wave PAW DFT, with a dipole correction and Gaussian smearing of 0.01 eV, extrapolated to none. r²SCAN+rVV10 relaxed the slabs at a cutoff of 570 eV with the Γ point. rev-vdW-DF2, RPBE-D3, HSE06-D3 and ωB97M-V are self-consistent single points on those structures, at 510 eV (570 for ωB97M-V). D3 is the dftd3 library's, with zero damping for RPBE and Becke–Johnson damping for HSE06. The free adsorbate is in a box, at Γ, relaxed from a conformer that the learned potential OrbMol chose. The DFT code's cutoffs are the middle of a smooth edge, and its single points have its search for lower electronic states. The slab's runs have no spin, and that with the adsorbate was tested for a magnetic state.", "slab": "The slab was cut from a glass that the learned potential PET-MAD-S 1.6 quenched from the melt, and that r²SCAN+rVV10 relaxed to zero stress. Its lower part is held, and the cut bonds there are capped with H or OH. That potential chose which silanols to condense, and annealed the top, and r²SCAN+rVV10 then chose among several forms. Its cell has 58 O, 29 Si and 8 H, and one adsorbate on one side, which is 0.69 per nm².", "search": "The learned potential PET-MAD with D3 and another learned potential proposed poses from 240 starts and 64 further moves. DFT took a few steps in 10 trials, and went on to relax 5. The search was for the whole molecule, and didn't look for its reactions, whose products may lie much lower. Starts were put in contact, so a barrier may lie between the gas and a structure here.", "known_errors": "Against 14 measured energies of small molecules on hydroxylated silica, r²SCAN+rVV10 failed our check. It missed them by 0.51 eV on average (95% of their mean), mostly binding too strongly, and changes between like cases by 0.30 eV (326%). The other methods' errors in the energies were 83% in rev-vdW-DF2, 78% in RPBE-D3, 101% in HSE06-D3 and 93% in ωB97M-V. All but one of those cases set a powder against the best site of a small patch of glass, which has deep hollows and strained Si. They leave out additions across a Si–O bond, by a rule made after the first results. On quartz, the one crystal, r²SCAN+rVV10's error was 5%. In 76 adsorptions of molecules on silicon and, less often, its oxide and nitride, mostly weak ones, the mean differences from our values corrected to CCSD(T) were 8% (0.05 eV) for r²SCAN+rVV10, 10% for rev-vdW-DF2, 12% for ωB97M-V, 15% for RPBE-D3 and 17% for HSE06-D3. In 70 random cases, two searches that were at least as thorough as this one differed by over 0.05 eV in five (by up to 1.2 eV, or about 50%), and in a sixth only one of them found a minimum with the molecule whole. So a lower structure is missed in a few per cent or more. In 25 cases, 1.3 to 2 times the area moved the energy by 0.02 eV on average (1%), and 0.19 at most. In 27 cases on nine crystalline faces, a slab half as thick again moved it by 0.01 eV on average (1%) and 0.08 at most, but on rutile TiO₂(110) the thickness moved it by up to 0.3 eV (12%). ", "notes": ["This is one patch of 1.5 nm² of one glass, whose sites differ from each other and from other patches'. It has strained small rings, and hollows about 5 Å deep. Its two silanols are a vicinal pair, with no hydrogen bond. One top Si is strongly flattened, and may be unusually reactive.", "The energies here count from a higher, metastable form."], "in_r²SCAN+rVV10": {"geometry": {"about": "A bond here is a distance within 0.4 Å of the sum of two covalent radii, or 0.3 Å with H.", "binding": "Its N is bonded to 1 Si of the surface.", "bonds_to_the_surface": {"adsorbate N (which had bonds to 2 C) to surface Si (which had bonds to 4 O)": {"ang": [1.89], "bond_index_ICOBI": [0.52]}}, "height_of_its_lowest_N_over_the_outermost_O_ang": 0.37, "its_most_changed_bonds_free_and_adsorbed_ang": {"C–N": [[1.334, 1.344], [1.334, 1.343]]}, "angles_free_and_adsorbed_deg": {"at its bonded N": [[117.1], [120.5]]}, "largest_move_in_the_slab_but_for_H_ang": {"O": 0.44}, "shortest_distance_to_its_periodic_images_ang": 7.98}, "parts_of_the_energy_eV": {"straining_the_slab": 1.09, "straining_the_adsorbate": 0.05, "joining_the_two_in_those_shapes": -2.99}, "rVV10's_term_within_the_whole_eV": -0.26, "bader_charges_e": {"net_on_the_adsorbate's_atoms": 0.07, "at_its_closest_bonds_before_and_after": {"adsorbate N (which had bonds to 2 C)": [-1.24, -1.51], "surface Si (which had bonds to 4 O)": [3.31, 3.32]}}, "dipole_of_the_free_adsorbate_debye": 2.27, "shift_of_the_vacuum_level_on_adsorption_eV": -1.39, "other_relaxed_structures": [{"binding": "Its N is bonded to 1 Si of the surface; 1 of its C is bonded to 1 O of the surface. It has gone into one of the slab's bonds. Within the slab 1 Si–O bond opened.", "energy_from_the_same_zero_eV": -0.99}], "structure": {"about": "In Å, from the slab's nearest atom, with z along the outward normal.", "cell_ang": [[12.048, 0.0, 0.0], [-0.184, 12.041, 0.0], [0.0, 0.0, 31.0]], "adsorbate": ["C 2.19 -0.35 4.07", "C 1.54 -1.46 3.52", "C 0.88 -1.32 2.32", "N 0.83 -0.13 1.69", "C 1.43 0.95 2.21", "C 2.14 0.86 3.40", "H 2.73 -0.45 5.00", "H 1.56 -2.42 4.01", "H 0.38 -2.14 1.82", "H 1.34 1.86 1.65", "H 2.63 1.74 3.79"], "nearest_atoms_of_the_slab": ["Si 0.00 0.00 0.00", "O -0.73 1.47 0.51", "O 0.92 -1.40 -0.49", "O 1.03 0.98 -0.93", "O -1.51 -0.84 0.17", "O 2.64 4.67 1.51", "H 3.57 4.81 1.72", "O 2.88 -4.77 0.99", "Si -2.08 2.26 0.21", "Si 2.12 -1.86 -1.48", "O -1.81 3.77 0.83"]}}, "orbital_levels_from_the_vacuum_eV": {"about": "A thin slab's edges differ from a thick crystal's, and may be those of either face. An empty level within 1.2 eV of the vacuum is left out.", "r²SCAN+rVV10": {"clean_slab_over_the_whole_zone": {"highest_filled": -8.0, "lowest_empty": -2.19}, "free_adsorbate": {"highest_filled": -6.22, "lowest_empty": -1.66}, "with_the_adsorbate_on_the_mesh": {"highest_filled": -6.17, "lowest_empty": -2.68, "shares_of_those_on_the_adsorbate": [0.01, 0.97]}}, "HSE06": {"clean_slab_over_the_whole_zone": {"highest_filled": -8.93, "lowest_empty": -2.01}, "free_adsorbate": {"highest_filled": -7.09, "lowest_empty": -1.31}, "with_the_adsorbate_on_the_mesh": {"highest_filled": -7.06, "lowest_empty": -2.3, "shares_of_those_on_the_adsorbate": [0.01, 0.97]}}}, "runs_below": "They are those on the slab with its adsorbate, and any that ran out of memory. The references' had like inputs, and are left out with their warnings. The first steps were stopped after six on purpose, which the DFT code can call a failure.", "run_times": ["relaxations with a learned potential, and not DFT (106 atoms): 43 s on one shared H100.", "search for poses with the learned potential PET-MAD-S 1.6.0 and D3 (106 atoms): 1,935 s on 16 vCPUs (AMD EPYC).", "r²SCAN+rVV10 first steps from several poses in the DFT code, 3 runs (106 atoms): 189 to 293 s each on 8 vCPUs (AMD EPYC, Intel Xeon).", "r²SCAN+rVV10 relaxation, 4 runs (106 atoms): 158 to 329 s each on 8 vCPUs (AMD EPYC).", "r²SCAN+rVV10 single point, 3 runs (106 atoms): 185 to 292 s each on 8 vCPUs (AMD EPYC).", "rev-vdW-DF2 and RPBE single points (106 atoms): 50 s on 8 vCPUs (AMD EPYC).", "HSE06 single point (106 atoms): 12 s on one H200.", "ωB97M-V single point (106 atoms): 22 s on one H200."]}